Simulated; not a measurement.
{"formula": "BaAgSb", "space_group": "P6_3/mmc", "property": "doping limits", "method": {"name": "r²SCAN+rVV10 supercells of the charged native defects, at one k-point, corrected for their size, and set against HSE06's band edges", "program": "VASP 6.6.1, with our DFT code for the band edges and the permittivity, and pydefect 0.10.1 for the correction", "known_error": "Where two crystals' limits differed by 0.75 eV or more, the one with the lower value had reached the higher measured carrier density in 26 of 26 p-type pairs, mostly against three oxides, and 36 of 47 n-type ones, and in wide gaps the limits can be too hopeful by 0.7 eV or more."}, "notes": ["The limits are from vacancies of Ba, Ag and Sb; interstitial Ba, Ag and Sb; the antisites Sb on Ba, Sb on Ag, Ba on Sb, Ba on Ag, Ag on Sb and Ag on Ba. Net charges are in brackets, with any spin. With its electrons paired, each is taken at its usual charges, or, if it has none, at growing charges of both signs, up to one that is too great for it, and beyond 4 only as far as its ions' full charges lead. Unpaired electrons are tried where one of those states has a level for them. A listed state needn't be the defect's stable one anywhere in the gap, and at a high charge may include carriers that the host traps beside it. The supercell has 48 atoms, and its images lie 9.7 Å apart. There, at one mean-value k-point, away from Γ, VASP relaxed 92 defect structures with PBEsol, and then, with r²SCAN+rVV10, each defect's best at each charge that it held. A relaxation stops, often at its first step in the second functional, once it is predicted to gain under 4 meV more in the first or 8 meV in the second, and that gain is counted. One that runs out of steps may have up to 50 meV left. The size correction (after Kumagai and Oba) uses a static permittivity of 19 to 20 by axis.", "A limit is the Fermi level at which the first of these native defects costs nothing, and says nothing of whether a dopant dissolves or is shallow.", "The remaining notes are on the crystal's structure and ground state.", "With spin–orbit coupling a gap in r²SCAN+rVV10 is usually too narrow, so it needn't be nearer the real one than the gap without."], "caution": "Some of these results are doubtful; see the notes after them.", "structure": {"cell": {"a": 4.843, "c": 9.202}, "sites": [["Ba", "2a", 0, 0, 0], ["Ag", "2c", "1/3", "2/3", 0.25], ["Sb", "2d", "1/3", "2/3", 0.75]], "relaxed_in": "r²SCAN+rVV10", "starting_structure": "a calculated one from the Materials Project"}, "values": {"host_band_gap_eV": 0.51, "p_type_limit_above_valence_band_eV": -1.65, "n_type_limit_below_conduction_band_eV": 0.11, "growth_for_these_limits": "the best for each doping", "are_only_lower_bounds": true}, "ground_state": {"method": "r²SCAN+rVV10", "program": "our DFT code", "energy_above_hull_meV_per_atom": 0, "magnetic_order": "none"}, "notes_on_the_results": {"notes": ["Aligned by the mean electrostatic potential, HSE06's valence-band top lies 0.17 eV below r²SCAN+rVV10's, and its conduction-band bottom 0.16 eV above r²SCAN+rVV10's, whose gap is 0.18 eV with the supercell's settings. These values leave out spin–orbit coupling, which narrows the ground state's gap by 0.16 eV. The chemical potentials are bounded by the crystal's competing phases, calculated in our DFT code with r²SCAN+rVV10 at 0 K. Any lower form of its own formula is ignored.", "p-type limit: −1.65 eV, counted from the valence-band top into the gap, and so inside the band. Only with the Fermi level there would Ag on Sb (2+) cost nothing. This is in the growth that favours p-type doping most, with chemical potentials, counted from the elements at 0 K, of −2.57 eV for Ba, −0.14 eV for Ag and −0.07 eV for Sb, in equilibrium with solid BaSb₂ from the Materials Project and solid BaSb₃ from the Materials Project.", "In that growth, with the Fermi level at the valence-band top, the formation energies, in the order in which the donors would pin it, are 3.29 eV for Ag on Sb (2+), 1.78 eV for Sb on Ba (+), 1.85 eV for interstitial Ag (+), 7.08 eV for Ba on Sb (3+), 4.90 eV for interstitial Ba (2+), 2.47 eV for interstitial Sb (+), 2.83 eV for Ag on Sb (+, spin 1/2), 3.14 eV for the Sb vacancy (+), 3.29 eV for Ba on Ag (+), 6.80 eV for Ba on Sb (2+, spin 1/2), 4.95 eV for interstitial Ba (+, spin 1/2) and 6.79 eV for Ba on Sb (+). Where a defect costs more at a greater charge, by these energies it never takes that charge with the Fermi level in the gap. Ag on Sb (2+) has 3 Ag at 2.86 to 2.92 Å and 6 Ba at 3.70 to 3.77 Å, where Sb had 3 Ag at 2.80 Å and 6 Ba at 3.62 Å.", "n-type limit: 0.11 eV, counted from the conduction-band bottom into the gap. With the Fermi level there, the Ag vacancy (−) costs nothing. By HSE06's edges that is too near the edge to tell whether n-type doping is hindered. This is in the growth that favours n-type doping most, with chemical potentials, counted from the elements at 0 K, of −0.94 eV for Ba, 0.00 eV for Ag and −1.83 eV for Sb, in equilibrium with elemental Ag and solid Ba₃Sb₂ from our own calculations.", "In that growth, with the Fermi level at the conduction-band bottom, the formation energies, in the order in which the acceptors would pin it, are −0.11 eV for the Ag vacancy (−), 2.19 eV for Ag on Sb (4−), 1.72 eV for Ag on Sb (3−, spin 1/2), 1.17 eV for Ag on Sb (2−, spin 1), 0.80 eV for Ag on Sb (−, spin 1/2), 4.77 eV for Sb on Ba (5−), 2.92 eV for interstitial Sb (3−), 1.97 eV for the Ba vacancy (2−), 4.09 eV for Sb on Ba (4−, spin 1/2), 4.30 eV for Ba on Sb (4−, spin 1/2), 3.61 eV for Sb on Ba (3−), 3.95 eV for Ba on Sb (3−, spin 1), 2.66 eV for Ag on Ba (2−, spin 1/2), 2.84 eV for interstitial Sb (2−, spin 1/2), 1.65 eV for the Sb vacancy (−), 3.71 eV for Ba on Sb (2−, spin 1/2), 3.94 eV for Sb on Ba (2−, spin 1/2), 2.29 eV for Ag on Ba (−), 2.72 eV for the Ba vacancy (−, spin 1/2), 2.93 eV for interstitial Sb (−), 3.60 eV for Ba on Sb (−) and 4.34 eV for Sb on Ba (−). Where a defect costs more at a greater charge, by these energies it never takes that charge with the Fermi level in the gap. Around the Ag vacancy (−), its 3 nearest Sb (at first 2.80 Å away) move about 0.05 Å inwards.", "The Sb vacancy (3+), the Sb vacancy (2+), interstitial Sb (3+), interstitial Sb (2+), Sb on Ba (3+), Sb on Ba (2+), Sb on Ag (4+), Sb on Ag (2+), Sb on Ag (3+), Sb on Ag (+), Ba on Sb (5+), Ba on Sb (4+), Ag on Sb (4+) and Ag on Sb (3+) are left out, since each doesn't hold that charge here, and takes electrons from the valence band or from distant atoms. The Sb vacancy (3−) and the Sb vacancy (2−) are left out, since each doesn't hold that charge here, and gives electrons to the conduction band or to distant atoms. Whether a defect holds a charge was tested only in PBEsol or r²SCAN, so a state that is left out might be held with the Fermi level between r²SCAN's band edge and HSE06's. Both limits lie beyond r²SCAN's own band edges, so such a state could pin the Fermi level sooner. A hole or an electron in a wide orbital that is made of a band's own states is taken to move with that band's edge from r²SCAN to HSE06. The formation energies above include that change, which is 0.31 eV for Sb on Ba (5−), 0.16 eV for Sb on Ba (4−, spin 1/2), 0.16 eV for Ag on Sb (2−, spin 1), 0.31 eV for Ag on Sb (4−), 0.31 eV for Ag on Sb (3−, spin 1/2) and 0.16 eV for Ag on Ba (2−, spin 1/2). Far inside a band, a charge state that wasn't calculated can form first. So may one that the defect doesn't hold at the band's edge. Such a limit can therefore be too hopeful, by up to about 1 eV.", "A separate study of interstitial Ag found a state at a charge of +2 that isn't counted here. In the same growth it would put the p-type limit at −1.22 eV, so the one that is given may be too hopeful.", "The remaining notes are on the crystal's structure and ground state.", "In r²SCAN+rVV10, a gap as narrow as this crystal's is often half the real one, or less."]}, "run_times": {"this_property": ["Our DFT code, r²SCAN single point, 2 runs (6 atoms): 6 s (75 k-points) and 8 s (256 k-points) on 4 vCPUs (AMD EPYC).", "Our DFT code, r²SCAN single point with band energies, 4 runs (6 atoms): from 5 s (144 k-points, bands at 4 k-points) to 11 s (196 k-points, bands at 84 k-points) on 4 vCPUs (AMD EPYC), summing to 30 s.", "Our DFT code, HSE06 single point (6 atoms, 108 k-points): 20 s on 16 vCPUs (AMD EPYC).", "Our DFT code, r²SCAN DFPT Γ-point phonons, permittivity and Born charges with their ground state (6 atoms, 196 k-points, 726-point k-mesh for the density and further k-points of its own for the field's response): 65 s on 16 vCPUs (AMD EPYC).", "pydefect, finite-size charge corrections, 133 runs: 2 to 4 s each on 4 vCPUs, summing to 5.1 min.", "Its runs, timed or not, include those on the perfect crystal, and any on an element, but not those behind its hull of competing phases."]}}